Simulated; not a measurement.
{"subject": "A step of wet etching: the Si–O bond of Si(CH₃)₃–OSi(OH)₃, attacked in water by OH⁻ with N(CH₃)₄⁺, with 3 further water molecules", "context": "The cluster is a free molecule that stands for one site of a silylated oxide or low-k film, with no lattice to hold it. The etchant is met in concentrated TMAH. Clusters and etchants are crossed systematically, so this needn't be a workable etch, and one step's rate isn't a film's etch rate.", "cluster_smiles": "C[Si:1](C)(C)[O:2][Si](O)(O)O", "etchant_smiles": "[OH-:3].C[N+](C)(C)C", "numbered_atoms": "1 is the centre, 2 leaves it, and 3 or an atom like it attacks. Protons on N, O, S and halogens are free to move, so the names are of the starting forms.", "total_charge": 0, "method": {"search": "A learned potential (OrbMol-v2), with a correction for the solvent that we fitted to DFT, searched at random for the complexes, intermediates and saddles, with protons passing directly or by way of the other molecules. It kept only paths on which the named etchant breaks the named bond, though a water may bind the centre too, and which leave the cluster's other bonds whole. So an attack by another of the molecules, on another bond or on a capping group may be faster. Most of that search ran on a quicker network that we taught to copy the potential, which then refined the lowest. All structures are closed shells, so no path by way of radicals, or of the solid's own electrons and holes, was searched.", "structures_and_vibrations": "B3LYP-D4 in PySCF, in a C-PCM continuum of water with SMD's radii (but at least 2 Å for metals), then converged the lowest candidates, followed each saddle downhill to both its ends by relaxations in short steps, and gave the vibrations, by differences of its forces. Its basis is def2-SVP on H to F, and def2-TZVP on heavier atoms without the main groups' f functions, with diffuse functions on N, chalcogens and halogens. Every structure, vibration and energy here is from DFT or beyond. ", "energies": "Final energies are single points by PySCF, in the def2-TZVPD basis with density fitting, in SMD's continuum of water at 25 °C, with SMD18's radii for Br and I and at least 2 Å for each metal. Elements past Kr have def2's scalar-relativistic core potentials, and there is no other relativity, no spin–orbit coupling and no counterpoise correction. The second continuum is C-PCM, with 1.2 times the van der Waals radii (1.32 Å for H, and at least 2.4 Å for metals) and no surface tensions. The values in a vacuum are on the same structures. There most ions with two or more negative charges don't bind their last electrons, which only the basis holds in. CCSD(T) is a composite estimate of its basis limit in a vacuum, with ωB97M-V's solvation energy added: Hartree–Fock in quadruple zeta, MP2's correlation extrapolated from triple and quadruple zeta (both by PySCF), and Psi4's DLPNO-CCSD(T) less its local MP2 in triple zeta, with its normal cut-offs, but for a tight one on pairs and looser ones on triples. The bases are jun-cc-pV(n+d)Z for H, B to F and Al to Cl, cc-pwCVnZ for the d block, and aug-cc-pwCVnZ less its highest diffuse shell for the heavier p block, with core potentials from Cu on. The d block's outer cores and the heavier p block's d shells are correlated, and other cores are frozen. On 14 small reactions of ours, the local approximation was 0.014 eV (0.6% of their mean size) from canonical CCSD(T) on average, and at most 0.04 eV (3%), and bound every complex a little too weakly.", "charges_and_bond_orders": "Charges, Wiberg's bond orders (both in intrinsic atomic orbitals) and frontier levels are ωB97M-V's in SMD. Atoms are numbered by their lines in that point's own structure, and angles are in degrees.", "free_energies": "A free energy adds to each method's energy the zero-point and thermal terms of a rigid rotor and harmonic oscillator, with Grimme's free-rotor entropy for soft modes, at 1 mol/L. Each state is the lowest arrangement that was found for it, with no symmetry number or entropy of conformers, so values are for one bond. Changes of conformer and of hydrogen bonds, the moves of protons away from an intermediate's centre or within the reactants' and products' complexes, and a metal's uptake of water are all taken to be fast.", "barriers_and_rates": "The barrier is the largest rise in free energy along the path, from the separate reactants, their complex, or any intermediate that is reached before that rise's top. B3LYP-D4, with estimated thermal terms, judges which minima off the path are so reached. But where such a minimum seemed deep enough to raise the barrier, and its way in lay within about 30 kJ/mol of that top, ωB97M-V at 25 °C settles it for all methods. Every method's barrier is along the path that is lowest by ωB97M-V, which needn't be its own lowest. Rates are Eyring's, with no tunnelling or recrossing. The continuum is that of pure water at 25 °C at every temperature, which is a rough stand-in for a hot or concentrated bath, and its own entropy is counted in the energy. Bringing molecules together costs a gas's entropy here, so a barrier from the separate reactants probably grows too fast with temperature, by roughly 15 kJ/mol in 100 K, and these rates give no reliable activation energy."}, "known_errors": "These calculations missed their check against measurements, in every method. On 31 measured rates of molecules in water, ωB97M-V's barriers are 13 kJ/mol (17%) off on average, which is over a hundredfold in rate. It orders 49 of 53 clearly different pairs of molecules' rates rightly, but its differences are about as far off as the measured ones are large. Against 19 etch rates of Si, Ge and their compounds, each taken as one site's barrier, it's 27 kJ/mol (30%) off, and orders only 16 of 21 clear pairs rightly, so it doesn't predict selectivities. Its 22 activation energies are 30 kJ/mol (51%) too low on average. No molecule tested an oxidation, fluoride's attack on Si, or any bond of Si or Ge but Si–O, and nothing tested HfO₂, ZrO₂, a low-k film or any III–V compound but AlN. For Si–O bonds, ωB97M-V's barriers are 13 kJ/mol (19%) too high on average for four methylsiloxanes with H₃O⁺ and OH⁻, but 30 (30%) too low against six etch rates of silica. Water's own path also runs in such a bath, so a barrier above water's doesn't mean that this etchant slows the step. In our own tests, three new searches in place of the one, with an earlier and less thorough way of following them up, moved 102 barriers by 4 kJ/mol (6%) on average, 13 of them by over 10, and by at most 26. Converging and vibrating the structures again in a triple-zeta basis on every atom moved 21 smaller cases' barriers by 1.2 kJ/mol (1.4%) on average, and by at most 4. The forces leave out the grid's response. Adding it, on a finer grid, moved 34 structures' free energies by 0.3 kJ/mol on average (0.4% of a typical barrier), and by at most 3.", "separate_reactants": {"about": "The zero of every level is the cluster alone at 1 mol/L, and the etchant together with its waters at 1 mol/L, each in the continuum. That leaves out the coming together of C₄H₁₂N⁺ and OH⁻ from a dilute bath, whose free energy is +6 kJ/mol by ωB97M-V at 1 mol/L, from three waters round each.", "cluster": {"centre": "Si2", "centre's_charge": 1.6, "centre's_neighbours": [{"atoms": "Si2–O5", "group": "O(Si), which leaves", "length_ang": 1.676, "bond_order": 0.69, "charge": -1.01, "hydrogen_bonds_accepted": 0}, {"atoms": "Si2–C1", "group": "CH₃", "length_ang": 1.861, "bond_order": 0.84, "charge": -0.91, "angle_from_the_leaving_atom": 106}, {"atoms": "Si2–C3", "group": "CH₃", "length_ang": 1.864, "bond_order": 0.83, "charge": -0.92, "angle_from_the_leaving_atom": 108}, {"atoms": "Si2–C4", "group": "CH₃", "length_ang": 1.864, "bond_order": 0.83, "charge": -0.92, "angle_from_the_leaving_atom": 108}], "highest_filled_eV": -10.325, "lowest_empty_eV": 0.655, "imaginary_modes_counted_as_real_per_cm": ["32i"]}, "etchant_with_its_waters": {"molecules": "C₄H₁₂N⁺ + OH⁻ + 3 H₂O", "highest_filled_eV": -9.823}}, "mechanism": "associative: the centre takes a new group, and the bond breaks afterwards", "lowest_path_found": [{"point": "the reactants' complex", "molecules": "Si₂C₃H₁₁O₄⁻ + C₄H₁₂N⁺ + 4 H₂O", "free_energy_at_25_C_kJ_per_mol": {"ωB97M-V": -18.6, "PBE0-D3(BJ)": -20.2, "r²SCAN-D4": -21.5, "LC-ωPBE-D3(BJ)": -14.9, "ωB97M-V in C-PCM": -26.3}, "energy_without_thermal_terms_by_ωB97M-V_kJ_per_mol": -92.5, "centre": "Si2", "centre's_charge": 1.59, "centre's_neighbours": [{"atoms": "Si2–O5", "group": "O(Si), which leaves", "length_ang": 1.659, "bond_order": 0.73, "charge": -1.01, "hydrogen_bonds_accepted": 0}, {"atoms": "Si2–C1", "group": "CH₃", "length_ang": 1.866, "bond_order": 0.83, "charge": -0.9, "angle_from_the_leaving_atom": 107}, {"atoms": "Si2–C3", "group": "CH₃", "length_ang": 1.869, "bond_order": 0.82, "charge": -0.91, "angle_from_the_leaving_atom": 109}, {"atoms": "Si2–C4", "group": "CH₃", "length_ang": 1.869, "bond_order": 0.82, "charge": -0.91, "angle_from_the_leaving_atom": 109}], "imaginary_modes_counted_as_real_per_cm": ["19i"]}, {"point": "saddle 1", "what": "Between the two ends of its descents, Si2–O10 forms.", "unstable_mode_per_cm": "102i", "that_mode_mostly_changes": ["Si2–O10"], "free_energy_at_25_C_kJ_per_mol": {"ωB97M-V": 65.5, "PBE0-D3(BJ)": 71.8, "r²SCAN-D4": 68.2, "LC-ωPBE-D3(BJ)": 71.8, "ωB97M-V in C-PCM": 61.2}, "energy_without_thermal_terms_by_ωB97M-V_kJ_per_mol": -0.2, "centre": "Si2", "centre's_charge": 1.53, "centre's_neighbours": [{"atoms": "Si2–O5", "group": "O(Si), which leaves", "length_ang": 1.746, "bond_order": 0.58, "charge": -1.02, "hydrogen_bonds_accepted": 0}, {"atoms": "Si2–C1", "group": "CH₃", "length_ang": 1.878, "bond_order": 0.83, "charge": -0.88, "angle_from_the_leaving_atom": 98}, {"atoms": "Si2–C3", "group": "CH₃", "length_ang": 1.876, "bond_order": 0.84, "charge": -0.88, "angle_from_the_leaving_atom": 99}, {"atoms": "Si2–C4", "group": "CH₃", "length_ang": 1.88, "bond_order": 0.84, "charge": -0.88, "angle_from_the_leaving_atom": 100}, {"atoms": "Si2–O10", "group": "OH", "length_ang": 2.502, "bond_order": 0.16, "charge": -0.9, "hydrogen_bonds_accepted": 2, "angle_from_the_leaving_atom": 179}]}, {"point": "intermediate 1", "what": "an adduct", "molecules": "Si₂C₃H₁₃O₅⁻ + C₄H₁₂N⁺ + 3 H₂O", "free_energy_at_25_C_kJ_per_mol": {"ωB97M-V": 48.5, "PBE0-D3(BJ)": 59.2, "r²SCAN-D4": 57.3, "LC-ωPBE-D3(BJ)": 55.1, "ωB97M-V in C-PCM": 46.7}, "energy_without_thermal_terms_by_ωB97M-V_kJ_per_mol": -21.9, "centre": "Si2", "centre's_charge": 1.51, "centre's_neighbours": [{"atoms": "Si2–O5", "group": "O(Si), which leaves", "length_ang": 1.948, "bond_order": 0.39, "charge": -1.03, "hydrogen_bonds_accepted": 1}, {"atoms": "Si2–C1", "group": "CH₃", "length_ang": 1.895, "bond_order": 0.82, "charge": -0.87, "angle_from_the_leaving_atom": 89}, {"atoms": "Si2–C3", "group": "CH₃", "length_ang": 1.889, "bond_order": 0.82, "charge": -0.87, "angle_from_the_leaving_atom": 91}, {"atoms": "Si2–C4", "group": "CH₃", "length_ang": 1.895, "bond_order": 0.82, "charge": -0.88, "angle_from_the_leaving_atom": 90}, {"atoms": "Si2–O10", "group": "OH", "length_ang": 1.893, "bond_order": 0.45, "charge": -0.85, "hydrogen_bonds_accepted": 2, "angle_from_the_leaving_atom": 177}]}, {"point": "saddle 2", "what": "Between the two ends of its descents, Si2–O5 breaks.", "unstable_mode_per_cm": "98i", "that_mode_mostly_changes": ["Si2–O5"], "free_energy_at_25_C_kJ_per_mol": {"ωB97M-V": 49.5, "PBE0-D3(BJ)": 60.3, "r²SCAN-D4": 59.2, "LC-ωPBE-D3(BJ)": 56.4, "ωB97M-V in C-PCM": 49.6}, "energy_without_thermal_terms_by_ωB97M-V_kJ_per_mol": -12.1, "centre": "Si2", "centre's_charge": 1.53, "centre's_neighbours": [{"atoms": "Si2–O5", "group": "O(Si), which leaves", "length_ang": 2.383, "bond_order": 0.18, "charge": -1.06, "hydrogen_bonds_accepted": 1}, {"atoms": "Si2–C1", "group": "CH₃", "length_ang": 1.879, "bond_order": 0.84, "charge": -0.87, "angle_from_the_leaving_atom": 82}, {"atoms": "Si2–C3", "group": "CH₃", "length_ang": 1.875, "bond_order": 0.84, "charge": -0.88, "angle_from_the_leaving_atom": 85}, {"atoms": "Si2–C4", "group": "CH₃", "length_ang": 1.879, "bond_order": 0.84, "charge": -0.88, "angle_from_the_leaving_atom": 83}, {"atoms": "Si2–O10", "group": "OH", "length_ang": 1.783, "bond_order": 0.56, "charge": -0.85, "hydrogen_bonds_accepted": 2, "angle_from_the_leaving_atom": 176}], "other_imaginary_modes_counted_as_real_per_cm": ["71i", "21i"]}, {"point": "the products' complex", "molecules": "SiC₃H₁₀O + SiH₃O₄⁻ + C₄H₁₂N⁺ + 3 H₂O", "free_energy_at_25_C_kJ_per_mol": {"ωB97M-V": -7.3, "PBE0-D3(BJ)": -9.4, "r²SCAN-D4": -11.4, "LC-ωPBE-D3(BJ)": -3.5, "ωB97M-V in C-PCM": -8.8}, "energy_without_thermal_terms_by_ωB97M-V_kJ_per_mol": -81.1, "centre": "Si2", "centre's_charge": 1.58, "centre's_neighbours": [{"atoms": "Si2–O5", "group": "O(Si), which leaves", "length_ang": 3.717, "bond_order": 0, "charge": -1.07, "hydrogen_bonds_accepted": 2}, {"atoms": "Si2–C1", "group": "CH₃", "length_ang": 1.868, "bond_order": 0.82, "charge": -0.91}, {"atoms": "Si2–C3", "group": "CH₃", "length_ang": 1.868, "bond_order": 0.82, "charge": -0.91}, {"atoms": "Si2–C4", "group": "CH₃", "length_ang": 1.867, "bond_order": 0.83, "charge": -0.91}, {"atoms": "Si2–O16", "group": "OH", "length_ang": 1.671, "bond_order": 0.74, "charge": -0.88, "hydrogen_bonds_accepted": 2}]}], "barrier": {"at_25_C_kJ_per_mol": {"ωB97M-V": 84.1, "PBE0-D3(BJ)": 92.0, "r²SCAN-D4": 89.8, "LC-ωPBE-D3(BJ)": 86.7, "ωB97M-V in C-PCM": 87.5}, "range_over_the_methods_kJ_per_mol": 7.9, "that_range_as_percent_of_ωB97M-V's_barrier": 9, "by_ωB97M-V_it_runs": "from the reactants' complex to saddle 1", "its_parts_by_ωB97M-V_kJ_per_mol": {"energy_in_a_vacuum": 158.5, "the_continuum": -66.1, "zero_point_energy": -7.8, "thermal_enthalpy": 0.2, "minus_T_times_entropy": -0.7}, "the_same_rise_by_the_structures'_B3LYP-D4_kJ_per_mol": 102.9}, "rates": [{"celsius": 25, "barrier_by_ωB97M-V_kJ_per_mol": 84.1, "log10_of_the_rate_per_second_with_1_mol_per_L_of_etchant_with_its_parts_together": {"ωB97M-V": -1.9, "PBE0-D3(BJ)": -3.3, "r²SCAN-D4": -2.9, "LC-ωPBE-D3(BJ)": -2.4, "ωB97M-V in C-PCM": -2.5}}, {"celsius": 80, "barrier_by_ωB97M-V_kJ_per_mol": 84.0, "log10_of_the_rate_per_second_with_1_mol_per_L_of_etchant_with_its_parts_together": {"ωB97M-V": 0.4, "PBE0-D3(BJ)": -0.7, "r²SCAN-D4": -0.4, "LC-ωPBE-D3(BJ)": 0.0, "ωB97M-V in C-PCM": -0.1}}], "net_reaction": {"about": "That bond's reaction with the neutral reagent, between separate molecules in the continuum with no explicit water, each at 1 mol/L but for water, which is pure. Against eight measured equilibria, ωB97M-V's net reactions are 28 kJ/mol (109%) too favourable for the four in which HF replaces a borate's OH, and 6 (47%) off on average for the rest.", "smiles": "C[Si](C)(C)O[Si](O)(O)O + O >> C[Si](C)(C)O + O[Si](O)(O)O", "free_energy_at_25_C_kJ_per_mol": {"ωB97M-V": 5.7, "PBE0-D3(BJ)": 6.3, "r²SCAN-D4": 4.5, "LC-ωPBE-D3(BJ)": 8.5, "CCSD(T)": 6.8, "ωB97M-V in C-PCM": 5.8}, "energy_without_thermal_terms_by_ωB97M-V_kJ_per_mol": 23.9}, "other_saddles_or_held_points": {"about": "These are the structures' own B3LYP-D4 energies, with no thermal terms, above the reactants' complex. None is on the paths above.", "list": [{"between": ["the reactants' complex", "the products' complex"], "is_a_saddle": true, "energy_kJ_per_mol": 120.2, "changing_bonds_ang": ["Si–O 2.53"]}]}, "starts_in_the_search": 9713, "series": ["Si–OSi(OH)₃, with OH or CH₃ on the centre, in which what changes is the number of CH₃ groups on the centre", "Si(CH₃)₃–OSi(OH)₃ with each etchant"], "structures_ang": {"the separate cluster": ["C 0.528 1.488 2.069", "Si 0.647 0.422 0.548", "C 1.447 1.340 -0.864", "C 1.530 -1.180 0.903", "O -0.928 0.057 0.106", "Si -1.859 -0.747 -0.932", "O -2.754 -1.910 -0.203", "O -0.844 -1.360 -2.069", "O -3.027 0.198 -1.583", "H 0.018 0.955 2.888", "H -0.031 2.415 1.860", "H 1.535 1.771 2.421", "H 0.890 2.262 -1.099", "H 1.481 0.718 -1.773", "H 2.481 1.623 -0.605", "H 1.024 -1.739 1.708", "H 1.561 -1.822 0.007", "H 2.569 -0.990 1.221", "H -2.290 -2.606 0.285", "H -1.220 -1.874 -2.798", "H -2.757 0.979 -2.088"], "the reactants' complex": ["C 0.055 -3.311 0.624", "Si -0.528 -2.469 -0.936", "C 0.758 -2.616 -2.284", "C -2.153 -3.199 -1.499", "O -0.752 -0.865 -0.577", "Si -0.988 0.609 -1.272", "O -2.058 0.394 -2.528", "O -1.486 1.660 -0.186", "O 0.434 1.012 -2.008", "O -4.493 -0.363 -1.402", "C 3.268 0.564 2.853", "N 2.173 0.529 1.831", "C 0.950 -0.103 2.427", "C 1.847 1.927 1.396", "C 2.622 -0.272 0.645", "O -3.803 1.055 0.835", "O -0.628 4.078 0.060", "O 1.314 3.601 -1.761", "H 0.170 -4.395 0.457", "H -0.668 -3.168 1.444", "H 1.027 -2.910 0.953", "H 0.429 -2.099 -3.201", "H 0.943 -3.673 -2.537", "H 1.713 -2.168 -1.965", "H -2.927 -3.079 -0.723", "H -2.511 -2.707 -2.418", "H -2.047 -4.277 -1.709", "H -2.955 0.109 -2.235", "H -4.336 0.116 -0.548", "H 0.745 1.947 -1.947", "H -4.408 -1.303 -1.181", "H 3.496 -0.465 3.154", "H 2.921 1.147 3.715", "H 4.149 1.035 2.403", "H 1.207 -1.118 2.752", "H 0.628 0.504 3.281", "H 0.170 -0.139 1.660", "H 2.741 2.366 0.938", "H 1.546 2.503 2.278", "H 1.027 1.884 0.674", "H 1.814 -0.284 -0.093", "H 2.848 -1.291 0.980", "H 3.517 0.202 0.226", "H -4.315 1.873 0.922", "H -2.897 1.337 0.471", "H -1.001 3.134 -0.040", "H -1.330 4.668 -0.252", "H 0.619 3.899 -1.116", "H 1.155 4.120 -2.563"], "saddle 1": ["C 1.321 1.189 0.864", "Si 0.659 1.171 -0.893", "C -1.200 1.191 -1.148", "C 1.707 1.977 -2.229", "O 0.957 -0.515 -1.236", "Si 2.105 -1.619 -1.114", "O 2.280 -2.265 0.389", "O 1.659 -2.865 -2.088", "O 3.596 -1.032 -1.504", "O 0.212 3.573 -0.353", "C -1.406 -1.748 1.187", "N -1.911 -2.968 0.476", "C -2.080 -2.664 -0.983", "C -0.928 -4.088 0.640", "C -3.232 -3.374 1.057", "O 2.352 4.639 0.530", "O 0.992 4.651 2.992", "O -1.281 3.606 1.710", "H 0.791 0.426 1.458", "H 2.388 0.906 0.854", "H 1.231 2.153 1.376", "H -1.724 1.316 -0.187", "H -1.543 0.248 -1.600", "H -1.507 2.023 -1.800", "H 2.575 2.491 -1.786", "H 2.084 1.229 -2.946", "H 1.133 2.730 -2.791", "H 2.539 -1.672 1.109", "H 2.244 -3.635 -2.142", "H 3.659 -0.432 -2.263", "H -0.179 3.983 -1.135", "H -1.281 -1.992 2.249", "H -0.449 -1.458 0.744", "H -2.140 -0.944 1.062", "H -2.805 -1.848 -1.086", "H -2.443 -3.567 -1.486", "H -1.109 -2.361 -1.389", "H -0.814 -4.296 1.710", "H -1.316 -4.970 0.117", "H 0.029 -3.777 0.208", "H -3.938 -2.546 0.926", "H -3.586 -4.266 0.526", "H -3.091 -3.593 2.122", "H 1.493 4.240 0.105", "H 2.436 5.527 0.154", "H 0.150 4.269 2.651", "H 1.553 4.702 2.185", "H -0.718 3.575 0.837", "H -1.465 2.680 1.924"], "intermediate 1": ["C 1.070 1.592 1.443", "Si 0.529 1.832 -0.358", "C -1.246 1.452 -0.880", "C 1.739 2.417 -1.694", "O 1.050 -0.013 -0.706", "Si 2.307 -0.933 -0.356", "O 2.289 -1.682 1.113", "O 2.369 -2.207 -1.406", "O 3.741 -0.103 -0.369", "O 0.068 3.619 0.063", "C -1.333 -1.549 1.301", "N -1.785 -2.777 0.567", "C -2.304 -2.386 -0.784", "C -0.630 -3.718 0.401", "C -2.872 -3.454 1.345", "O 2.185 5.025 0.904", "O 0.341 -1.047 -3.101", "O -1.710 3.933 2.035", "H 0.609 0.685 1.864", "H 2.163 1.452 1.494", "H 0.816 2.441 2.094", "H -1.625 2.243 -1.549", "H -1.897 1.455 0.011", "H -1.370 0.484 -1.383", "H 1.936 1.650 -2.457", "H 1.381 3.328 -2.200", "H 2.705 2.675 -1.223", "H 2.351 -1.114 1.895", "H 1.788 -2.100 -2.185", "H 3.827 0.608 -1.021", "H -0.269 4.095 -0.709", "H -0.951 -1.853 2.282", "H -0.546 -1.063 0.716", "H -2.192 -0.878 1.415", "H -3.143 -1.693 -0.648", "H -2.636 -3.292 -1.304", "H -1.495 -1.900 -1.340", "H -0.985 -4.615 -0.120", "H 0.146 -3.218 -0.188", "H -0.247 -3.978 1.394", "H -3.193 -4.346 0.794", "H -2.474 -3.734 2.327", "H -3.708 -2.753 1.458", "H 1.402 4.492 0.583", "H 2.943 4.644 0.436", "H 0.716 -0.490 -3.799", "H 0.491 -0.540 -2.260", "H -1.043 3.802 1.301", "H -1.305 3.510 2.806"], "saddle 2": ["C 1.032 1.631 1.365", "Si 0.435 2.048 -0.368", "C -1.279 1.497 -0.892", "C 1.665 2.387 -1.748", "O 1.037 -0.224 -0.759", "Si 2.330 -1.029 -0.340", "O 2.347 -1.731 1.162", "O 2.554 -2.359 -1.318", "O 3.725 -0.118 -0.352", "O 0.048 3.743 0.024", "C -1.287 -1.607 1.339", "N -1.783 -2.789 0.560", "C -2.338 -2.323 -0.752", "C -0.649 -3.737 0.310", "C -2.856 -3.489 1.337", "O 2.175 5.142 1.020", "O 0.349 -1.132 -3.121", "O -1.682 4.142 2.095", "H 0.572 0.703 1.731", "H 2.124 1.487 1.375", "H 0.794 2.440 2.072", "H -1.725 2.262 -1.550", "H -1.928 1.416 -0.004", "H -1.292 0.535 -1.416", "H 1.760 1.552 -2.453", "H 1.367 3.289 -2.308", "H 2.662 2.589 -1.319", "H 2.348 -1.126 1.918", "H 2.009 -2.338 -2.122", "H 3.749 0.602 -0.999", "H -0.277 4.257 -0.730", "H -0.885 -1.966 2.293", "H -0.506 -1.109 0.754", "H -2.131 -0.929 1.511", "H -3.160 -1.625 -0.553", "H -2.701 -3.196 -1.306", "H -1.540 -1.821 -1.308", "H -1.032 -4.597 -0.251", "H 0.121 -3.217 -0.269", "H -0.245 -4.059 1.277", "H -3.208 -4.348 0.753", "H -2.432 -3.823 2.291", "H -3.677 -2.783 1.511", "H 1.411 4.630 0.653", "H 2.958 4.685 0.679", "H 0.784 -0.564 -3.773", "H 0.565 -0.713 -2.228", "H -1.047 3.990 1.349", "H -1.260 3.724 2.859"], "the products' complex": ["C 1.105 -2.227 -1.819", "Si 2.255 -1.217 -0.748", "C 2.272 -1.877 1.000", "C 3.972 -1.202 -1.480", "O 0.377 1.374 1.144", "Si 0.001 2.902 0.904", "O 1.350 3.866 0.835", "O -0.915 3.141 -0.455", "O -0.972 3.575 2.066", "O 0.270 0.150 3.470", "C -2.137 -0.211 -0.931", "N -2.793 -0.790 0.287", "C -3.066 0.306 1.274", "C -1.880 -1.803 0.908", "C -4.082 -1.448 -0.102", "O 1.731 0.370 -0.724", "O 3.368 2.537 -0.546", "O 0.247 1.725 -2.555", "H 1.037 -1.800 -2.834", "H 1.469 -3.264 -1.911", "H 0.090 -2.258 -1.393", "H 2.912 -1.260 1.653", "H 2.658 -2.909 1.021", "H 1.256 -1.888 1.428", "H 4.664 -0.612 -0.857", "H 3.964 -0.761 -2.491", "H 4.373 -2.226 -1.561", "H 2.119 3.462 0.367", "H -0.589 2.663 -1.253", "H -0.626 3.584 2.969", "H 0.796 -0.652 3.342", "H -2.810 0.537 -1.366", "H -1.950 -1.021 -1.644", "H -1.196 0.255 -0.625", "H -3.730 1.039 0.802", "H -2.113 0.771 1.543", "H -3.544 -0.133 2.157", "H -2.371 -2.214 1.799", "H -0.945 -1.305 1.183", "H -1.688 -2.595 0.175", "H -4.734 -0.694 -0.557", "H -3.862 -2.247 -0.820", "H -4.548 -1.863 0.800", "H 0.315 0.622 2.583", "H 1.159 0.720 0.074", "H 3.496 2.916 -1.428", "H 2.859 1.700 -0.697", "H -0.372 1.127 -2.999", "H 0.808 1.138 -1.987"]}, "run_times": ["search by a learned potential (OrbMol-v2) plus a model of solvation (49 atoms): 1,076 s on 32 vCPUs (AMD EPYC).", "convergence of saddles, with the descents to their ends, by B3LYP-D4 in C-PCM water, in PySCF, 4 runs (49 atoms): 1,335 to 3,275 s each on 16 vCPUs (AMD EPYC, Intel Xeon).", "relaxation of the lowest candidates by B3LYP-D4 in C-PCM water, in PySCF, 3 runs (49 atoms): 1,537 to 2,134 s each on 16 vCPUs (AMD EPYC, Intel Xeon).", "vibrations by B3LYP-D4 in C-PCM water, in PySCF, 10 runs (49 atoms): 1,586 to 2,441 s each on 32 vCPUs (AMD EPYC, Intel Xeon).", "def2-TZVPD single points in PySCF, in four functionals in SMD water, and in ωB97M-V also in C-PCM and a vacuum, 6 runs (49 atoms): 1,170 to 1,957 s each on 16 vCPUs (AMD EPYC, Intel Xeon).", "search by a learned potential (OrbMol-v2) plus a model of solvation, 3 runs (15 to 28 atoms): 20 to 2,044 s each on 16 vCPUs (AMD EPYC, Intel Xeon).", "relaxation of the lowest candidates by B3LYP-D4 in C-PCM water, in PySCF, 2 runs (21 to 28 atoms): 327 to 419 s each on 8 vCPUs (AMD EPYC).", "vibrations by B3LYP-D4 in C-PCM water, in PySCF, 2 runs (21 to 28 atoms): 338 to 659 s each on 16 vCPUs (AMD EPYC).", "search by a learned potential (OrbMol-v2) plus a model of solvation, 2 runs (3 to 9 atoms): 10 to 208 s each on 4 vCPUs (AMD EPYC).", "relaxation of the lowest candidates by B3LYP-D4 in C-PCM water, in PySCF, 3 runs (3 to 15 atoms): 17 to 57 s each on 4 vCPUs (AMD EPYC).", "vibrations by B3LYP-D4 in C-PCM water, in PySCF, 3 runs (3 to 15 atoms): 7 to 264 s each on 4 vCPUs (AMD EPYC).", "def2-TZVPD single points in PySCF, in four functionals in SMD water, and in ωB97M-V also in C-PCM and a vacuum, 5 runs (3 to 28 atoms): 18 to 758 s each on 4 vCPUs (AMD EPYC, Intel Xeon)."]}